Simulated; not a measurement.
{"material": "amorphous Mg₀.₆Zr₀.₄O₁.₄ on monolayer MoS₂", "family": "amorphous insulators on monolayer channels", "design": {"channel": "MoS2", "host": "Mg", "guest": "Zr", "share": 0.4, "nitrogen": 0}, "what": "one periodic stack of amorphous Mg₀.₆Zr₀.₄O₁.₄ and monolayer MoS₂, with two interfaces", "formula": "Mg31Mo12Zr21H8O77S24", "method": "A stack is periodic, with one perfect trigonal prismatic sheet of 12 formula units between the two faces of a film of the insulator. The film was melted and quenched alone by the learned potential PET-MAD, with every mass set to 25 u, and four hydrogens on each face, which extra anions balance (two H₂O in an oxide). Restraints kept it within 21 Å, the anions apart, and each hydrogen on an anion near its face. That potential, with D3's dispersion, laid the sheet on the film and set the stack's height. Then r²SCAN+rVV10 relaxed its atoms for up to about eight steps at Γ, and r²SCAN at one other k-point lined up the sheet and the film's middle by the potentials at their atoms. The insulator's edges are medians over 6 cells of the glass alone, which PET-MAD quenched and r²SCAN relaxed. They are from PBE0 with 1/ε∞ of exact exchange, in one snapshot of PET-MAD's zero-point and 300 K vibrations. The sheet is cut from the 2H crystal, as r²SCAN+rVV10 relaxes that. Its edges are the free sheet's in HSE06, each moved as spin–orbit coupling moves r²SCAN's. The code is our DFT code, but for the crystal, the spin–orbit shifts and the glass's ε∞, which are VASP's.", "check_against_measurements": {"summary": "This method failed its check, against 20 barriers for holes by photoemission on MoS₂ and WS₂ of one or more layers. A change of insulator was 1.31 eV off (root mean square), where 0.5 was allowed and predicting no change gives 1.28. The values were 1.0 eV off, and the worst, one each of TiO₂ and ZnO, 2.5 eV. Three changes of channel on silica were 0.95 eV off, against 0.57. Six conduction edges by internal photoemission were from 0.4 eV too low to 1.4 eV too high. These figures are from before hydrogen was tethered to the anions in the melt. The channel's gap, which the barrier for electrons subtracts, is unchecked, as are the density, the permittivity and the bonds.", "properties": {}}, "caveats": ["The barriers rest on the dipoles of the film's faces, which the potential and the assumed amount of hydrogen set, and the standard errors leave that out. The potential feels no long-range field, and nothing keeps a film unpolarised. So a stack's barriers are for the film's middle, between faces whose own can differ by 2 eV. An insulator that is grown on a sheet may meet it quite differently, and its screening of the sheet's gap isn't included.", "A stack has a gap if r²SCAN gives it over 0.3 eV at its one k-point. The others are averaged in, and the mean is unsound if they are the majority.", "By our own rule, a cell is partly crystallised if its cations' strongest Bragg peak is over half a perfect crystal's. Glassy ones have 0.15 to 0.4 of it, and some lie between.", "The hybrid's gaps of these glasses can miss those of real films by about 2 eV either way. Silica's is 9.9 eV against a measured 8.9 (Afanas'ev and Stesmans, 2000).", "The quick quench leaves defects in some films, such as molecules of water, or silicon with under four anions."], "this_stack": {"electron_barrier_ev": 3.037, "hole_barrier_ev": 0.893, "r2scan_gap_at_one_k_point_ev": 1.745}, "mean_of_all_stacks": {"electron_barrier_ev": 2.899, "hole_barrier_ev": 1.03, "percent_with_a_gap": 100.0}, "partly_crystallised": false, "strongest_bragg_peak_of_the_cations": 0.338, "closest_pair_across_without_hydrogen": {"atoms": "S–O", "angstrom": 3.01}, "hydrogens_on_no_anion": 0, "quench_ps": 15.0, "structure_from_learned_potential": {"lattice_angstrom": [[11.0, 0.0, 0.0], [-5.5, 9.526, 0.0], [0.0, 0.0, 23.675]], "sites_fractional": [["Mo", 0.1307, 0.6502, 0.0522], ["S", 0.7984, 0.3176, 0.9861], ["S", 0.7952, 0.3172, 0.1156], ["Mo", 0.2971, 0.984, 0.0525], ["S", 0.9649, 0.6516, 0.9867], ["S", 0.9639, 0.6489, 0.1184], ["Mo", 0.1308, 0.1523, 0.0537], ["S", 0.7988, 0.8187, 0.9874], ["S", 0.7961, 0.8159, 0.1191], ["Mo", 0.2983, 0.4842, 0.0523], ["S", 0.9651, 0.1501, 0.9878], ["S", 0.9646, 0.1518, 0.1194], ["Mo", 0.4658, 0.8174, 0.0519], ["S", 0.1313, 0.4836, 0.9865], ["S", 0.1312, 0.4843, 0.1183], ["Mo", 0.4643, 0.3181, 0.0514], ["S", 0.1271, 0.9832, 0.9894], ["S", 0.1314, 0.9845, 0.1191], ["Mo", 0.6312, 0.6504, 0.052], ["S", 0.2959, 0.3167, 0.9867], ["S", 0.2998, 0.3194, 0.118], ["Mo", 0.7994, 0.9845, 0.0537], ["S", 0.4644, 0.6502, 0.986], ["S", 0.4651, 0.651, 0.1176], ["Mo", 0.6301, 0.1496, 0.0515], ["S", 0.2985, 0.8182, 0.9863], ["S", 0.2987, 0.8182, 0.1171], ["Mo", 0.7975, 0.4852, 0.0515], ["S", 0.4629, 0.1484, 0.9864], ["S", 0.4634, 0.1514, 0.1168], ["Mo", 0.9624, 0.8155, 0.0538], ["S", 0.6318, 0.4852, 0.9857], ["S", 0.631, 0.484, 0.1173], ["Mo", 0.9649, 0.3168, 0.0523], ["S", 0.6354, 0.9844, 0.9872], ["S", 0.6306, 0.9848, 0.1182], ["O", 0.4495, 0.21, 0.5422], ["Zr", 0.1334, 0.6607, 0.5311], ["Mg", 0.1354, 0.6, 0.6706], ["O", 0.7404, 0.527, 0.794], ["Mg", 0.0535, 0.1263, 0.795], ["O", 0.9528, 0.418, 0.6879], ["O", 0.8821, 0.3315, 0.2385], ["O", 0.2959, 0.5496, 0.8089], ["Mg", 0.3851, 0.9506, 0.6187], ["O", 0.8768, 0.3837, 0.3602], ["Mg", 0.553, 0.4427, 0.3342], ["O", 0.9619, 0.727, 0.5151], ["O", 0.647, 0.8016, 0.8445], ["O", 0.9253, 0.7671, 0.8602], ["O", 0.4466, 0.6799, 0.4443], ["O", 0.3653, 0.3223, 0.4445], ["Mg", 0.1267, 0.1732, 0.6235], ["O", 0.8381, 0.2579, 0.5611], ["Zr", 0.4837, 0.7237, 0.6694], ["Mg", 0.052, 0.5524, 0.3947], ["Mg", 0.6472, 0.2382, 0.5395], ["Mg", 0.7485, 0.3593, 0.8199], ["Mg", 0.0524, 0.0221, 0.3482], ["Mg", 0.5265, 0.384, 0.4924], ["O", 0.8448, 0.1835, 0.4457], ["O", 0.0007, 0.6251, 0.2831], ["O", 0.6997, 0.1448, 0.6661], ["O", 0.9243, 0.0974, 0.8591], ["O", 0.0267, 0.6138, 0.6064], ["Zr", 0.9051, 0.9147, 0.6884], ["Zr", 0.4608, 0.2988, 0.6231], ["O", 0.3984, 0.0455, 0.7667], ["Mg", 0.997, 0.2955, 0.355], ["Mg", 0.7357, 0.7013, 0.8235], ["O", 0.0754, 0.9977, 0.7414], ["O", 0.2454, 0.7877, 0.4641], ["Mg", 0.2386, 0.1949, 0.5055], ["O", 0.7163, 0.4918, 0.2864], ["O", 0.4019, 0.1092, 0.6607], ["O", 0.6842, 0.1197, 0.332], ["Zr", 0.8673, 0.0116, 0.463], ["O", 0.5947, 0.3536, 0.7039], ["O", 0.4969, 0.0485, 0.4393], ["Zr", 0.1882, 0.8145, 0.2932], ["Zr", 0.9618, 0.6697, 0.7938], ["O", 0.488, 0.8231, 0.7551], ["Mg", 0.3135, 0.4913, 0.5922], ["O", 0.5566, 0.9743, 0.8638], ["O", 0.8278, 0.7028, 0.6455], ["O", 0.4582, 0.6903, 0.5847], ["Zr", 0.6738, 0.5593, 0.7072], ["O", 0.232, 0.6855, 0.358], ["Zr", 0.8835, 0.2222, 0.7123], ["Zr", 0.7255, 0.9612, 0.3313], ["Mg", 0.1, 0.4937, 0.7929], ["O", 0.7405, 0.1955, 0.78], ["Mg", 0.0854, 0.8523, 0.4491], ["O", 0.6935, 0.901, 0.4119], ["O", 0.3107, 0.9507, 0.3589], ["O", 0.2295, 0.8645, 0.5669], ["Zr", 0.748, 0.0206, 0.8242], ["Mg", 0.3232, 0.4742, 0.4223], ["O", 0.5708, 0.2479, 0.8601], ["O", 0.6829, 0.4017, 0.5916], ["O", 0.8356, 0.748, 0.7491], ["O", 0.6968, 0.5855, 0.3922], ["O", 0.5019, 0.806, 0.3334], ["O", 0.0355, 0.867, 0.3068], ["O", 0.6885, 0.8745, 0.6544], ["Mg", 0.7045, 0.5935, 0.5845], ["O", 0.3401, 0.7933, 0.6674], ["Zr", 0.3024, 0.4183, 0.7415], ["Zr", 0.3703, 0.1379, 0.3978], ["O", 0.0481, 0.9704, 0.6262], ["O", 0.1198, 0.405, 0.4218], ["Mg", 0.5882, 0.6934, 0.3806], ["O", 0.2946, 0.8147, 0.8346], ["Mg", 0.3131, 0.8399, 0.7458], ["Mg", 0.8623, 0.4166, 0.6161], ["Zr", 0.7312, 0.3159, 0.2964], ["Mg", 0.3317, 0.6175, 0.3095], ["O", 0.6482, 0.5905, 0.5073], ["Mg", 0.0227, 0.7972, 0.5962], ["Zr", 0.4029, 0.8369, 0.4036], ["O", 0.4189, 0.3389, 0.2567], ["O", 0.2862, 0.272, 0.6837], ["Zr", 0.0037, 0.3325, 0.4963], ["Zr", 0.8599, 0.6794, 0.3241], ["O", 0.8496, 0.0271, 0.7511], ["Mg", 0.2767, 0.1123, 0.7273], ["O", 0.2786, 0.2468, 0.7937], ["Mg", 0.0653, 0.5005, 0.252], ["O", 0.1507, 0.4156, 0.2986], ["Zr", 0.4092, 0.0282, 0.85], ["O", 0.2854, 0.9539, 0.2367], ["O", 0.9356, 0.1301, 0.6467], ["O", 0.2905, 0.3065, 0.5766], ["O", 0.2423, 0.041, 0.4656], ["O", 0.5546, 0.2687, 0.3563], ["Mg", 0.5681, 0.7311, 0.5137], ["Mg", 0.3806, 0.1427, 0.2638], ["O", 0.5514, 0.0269, 0.5661], ["O", 0.9489, 0.5006, 0.8295], ["Mg", 0.3706, 0.9967, 0.5093], ["Zr", 0.8131, 0.5722, 0.46], ["Mg", 0.5694, 0.1645, 0.7168], ["Zr", 0.4422, 0.7501, 0.8307], ["O", 0.6855, 0.3575, 0.4683], ["O", 0.5383, 0.5198, 0.6358], ["O", 0.9663, 0.6787, 0.399], ["O", 0.4185, 0.5111, 0.3462], ["O", 0.5731, 0.1932, 0.2368], ["O", 0.9338, 0.101, 0.338], ["O", 0.2577, 0.0698, 0.8743], ["O", 0.1645, 0.4925, 0.5456], ["Zr", 0.7325, 0.0442, 0.598], ["Mg", 0.2721, 0.3389, 0.3028], ["O", 0.5172, 0.5878, 0.739], ["Mg", 0.6913, 0.2121, 0.4112], ["O", 0.0432, 0.17, 0.5091], ["O", 0.2763, 0.5254, 0.6748], ["O", 0.7453, 0.7851, 0.3143], ["O", 0.254, 0.1636, 0.3346], ["O", 0.7451, 0.9189, 0.5317], ["O", 0.9755, 0.51, 0.4783], ["O", 0.9768, 0.9411, 0.4238], ["O", 0.0818, 0.3159, 0.7593], ["O", 0.2564, 0.6748, 0.2433], ["O", 0.1157, 0.6773, 0.7451], ["H", 0.5597, 0.1037, 0.225], ["H", 0.8478, 0.2946, 0.2013], ["H", 0.4743, 0.3936, 0.2253], ["H", 0.3027, 0.7238, 0.2093], ["H", 0.2133, 0.0678, 0.9096], ["H", 0.3016, 0.2265, 0.8308], ["H", 0.542, 0.2987, 0.8845], ["H", 0.9794, 0.8484, 0.8833]]}, "structure_after_r2scan": {"lattice_angstrom": [[11.0, 0.0, 0.0], [-5.5, 9.526, 0.0], [0.0, 0.0, 23.675]], "sites_fractional": [["Mo", 0.0943, 0.6199, 0.0535], ["S", 0.7616, 0.2854, 0.9874], ["S", 0.7595, 0.2858, 0.1184], ["Mo", 0.2608, 0.9533, 0.0537], ["S", 0.9278, 0.6202, 0.9877], ["S", 0.9274, 0.6181, 0.1202], ["Mo", 0.094, 0.1199, 0.0548], ["S", 0.762, 0.7878, 0.9886], ["S", 0.7603, 0.7846, 0.1209], ["Mo", 0.2614, 0.4533, 0.0536], ["S", 0.9273, 0.1189, 0.989], ["S", 0.9286, 0.1209, 0.1212], ["Mo", 0.428, 0.7866, 0.0541], ["S", 0.0941, 0.4526, 0.9876], ["S", 0.0954, 0.4541, 0.1198], ["Mo", 0.4278, 0.2859, 0.053], ["S", 0.0913, 0.9519, 0.9892], ["S", 0.0949, 0.9528, 0.1207], ["Mo", 0.5945, 0.62, 0.0537], ["S", 0.2597, 0.2856, 0.9877], ["S", 0.2627, 0.2873, 0.1198], ["Mo", 0.762, 0.9532, 0.0555], ["S", 0.4279, 0.6207, 0.9874], ["S", 0.4279, 0.6194, 0.1198], ["Mo", 0.594, 0.1187, 0.0538], ["S", 0.2617, 0.7869, 0.9875], ["S", 0.2605, 0.7878, 0.119], ["Mo", 0.7614, 0.4532, 0.0533], ["S", 0.4287, 0.1178, 0.9876], ["S", 0.4265, 0.1195, 0.1193], ["Mo", 0.9268, 0.7851, 0.0548], ["S", 0.5949, 0.4538, 0.9871], ["S", 0.5942, 0.4524, 0.1192], ["Mo", 0.9281, 0.2862, 0.054], ["S", 0.5969, 0.9524, 0.9892], ["S", 0.5935, 0.9531, 0.121], ["O", 0.46, 0.2187, 0.542], ["Zr", 0.1423, 0.6697, 0.5302], ["Mg", 0.1457, 0.6093, 0.6702], ["O", 0.747, 0.534, 0.7945], ["Mg", 0.0625, 0.1352, 0.7949], ["O", 0.9627, 0.4264, 0.6885], ["O", 0.8935, 0.3418, 0.2365], ["O", 0.3038, 0.5582, 0.8084], ["Mg", 0.3952, 0.9588, 0.6185], ["O", 0.8874, 0.3935, 0.3578], ["Mg", 0.5637, 0.4506, 0.3345], ["O", 0.973, 0.7351, 0.5142], ["O", 0.6554, 0.8098, 0.8457], ["O", 0.932, 0.7718, 0.8613], ["O", 0.4574, 0.6899, 0.443], ["O", 0.3773, 0.3311, 0.4435], ["Mg", 0.1353, 0.1817, 0.623], ["O", 0.8487, 0.2669, 0.5607], ["Zr", 0.4947, 0.732, 0.669], ["Mg", 0.0637, 0.5612, 0.3945], ["Mg", 0.6581, 0.2475, 0.5391], ["Mg", 0.7551, 0.3663, 0.82], ["Mg", 0.0613, 0.0299, 0.347], ["Mg", 0.5369, 0.3929, 0.4925], ["O", 0.856, 0.1929, 0.4442], ["O", 0.0106, 0.6339, 0.2804], ["O", 0.7091, 0.1523, 0.6661], ["O", 0.9327, 0.1056, 0.8596], ["O", 0.0372, 0.6219, 0.6059], ["Zr", 0.9138, 0.9219, 0.6886], ["Zr", 0.47, 0.3068, 0.623], ["O", 0.4082, 0.0547, 0.7673], ["Mg", 0.0068, 0.303, 0.3545], ["Mg", 0.7433, 0.7091, 0.8232], ["O", 0.0846, 0.0052, 0.7422], ["O", 0.2552, 0.7956, 0.4628], ["Mg", 0.248, 0.2037, 0.5047], ["O", 0.7246, 0.4995, 0.2851], ["O", 0.4112, 0.1176, 0.6606], ["O", 0.6946, 0.1287, 0.3306], ["Zr", 0.8778, 0.0207, 0.4627], ["O", 0.6034, 0.3614, 0.7043], ["O", 0.5069, 0.0571, 0.4382], ["Zr", 0.1971, 0.8215, 0.2921], ["Zr", 0.9696, 0.677, 0.7934], ["O", 0.5001, 0.8345, 0.7552], ["Mg", 0.3227, 0.5003, 0.5913], ["O", 0.566, 0.9851, 0.8648], ["O", 0.8373, 0.7108, 0.6457], ["O", 0.4692, 0.6992, 0.5844], ["Zr", 0.6822, 0.567, 0.7076], ["O", 0.2414, 0.6951, 0.3561], ["Zr", 0.8919, 0.2294, 0.7123], ["Zr", 0.7356, 0.9695, 0.3298], ["Mg", 0.107, 0.4996, 0.7922], ["O", 0.749, 0.203, 0.7805], ["Mg", 0.0951, 0.8609, 0.4482], ["O", 0.7069, 0.9108, 0.4104], ["O", 0.324, 0.9617, 0.3564], ["O", 0.2398, 0.8722, 0.5665], ["Zr", 0.7558, 0.0291, 0.8241], ["Mg", 0.3342, 0.4832, 0.4219], ["O", 0.5791, 0.2562, 0.8632], ["O", 0.6923, 0.4098, 0.5919], ["O", 0.8444, 0.7561, 0.7494], ["O", 0.7075, 0.5949, 0.391], ["O", 0.5126, 0.8142, 0.3329], ["O", 0.0469, 0.8752, 0.3061], ["O", 0.6981, 0.8822, 0.6544], ["Mg", 0.7137, 0.6016, 0.5846], ["O", 0.3511, 0.8019, 0.6674], ["Zr", 0.3114, 0.4263, 0.7405], ["Zr", 0.3811, 0.1464, 0.3978], ["O", 0.0566, 0.9787, 0.6265], ["O", 0.1304, 0.4139, 0.421], ["Mg", 0.5993, 0.7027, 0.3796], ["O", 0.305, 0.8235, 0.8351], ["Mg", 0.3225, 0.8485, 0.7455], ["Mg", 0.8725, 0.4255, 0.6162], ["Zr", 0.7406, 0.3237, 0.2951], ["Mg", 0.343, 0.6263, 0.3087], ["O", 0.6596, 0.5992, 0.5068], ["Mg", 0.0326, 0.8061, 0.5958], ["Zr", 0.4122, 0.8466, 0.4024], ["O", 0.4261, 0.3422, 0.2555], ["O", 0.2937, 0.2787, 0.6838], ["Zr", 0.0131, 0.3418, 0.4957], ["Zr", 0.8691, 0.6876, 0.3229], ["O", 0.858, 0.0346, 0.7514], ["Mg", 0.2859, 0.1203, 0.7274], ["O", 0.2883, 0.2555, 0.7947], ["Mg", 0.0752, 0.508, 0.2522], ["O", 0.1613, 0.4239, 0.2979], ["Zr", 0.4176, 0.0365, 0.8501], ["O", 0.2974, 0.9605, 0.2345], ["O", 0.9445, 0.1386, 0.6468], ["O", 0.3009, 0.3154, 0.5764], ["O", 0.2529, 0.0492, 0.4649], ["O", 0.5638, 0.2752, 0.3544], ["Mg", 0.5784, 0.7404, 0.5131], ["Mg", 0.3911, 0.1471, 0.2664], ["O", 0.5621, 0.0355, 0.5659], ["O", 0.956, 0.5075, 0.8289], ["Mg", 0.3814, 0.0053, 0.5091], ["Zr", 0.8237, 0.5806, 0.459], ["Mg", 0.5787, 0.1724, 0.7165], ["Zr", 0.4511, 0.7576, 0.8297], ["O", 0.6953, 0.366, 0.4672], ["O", 0.5471, 0.5283, 0.6362], ["O", 0.9769, 0.6869, 0.3977], ["O", 0.4293, 0.5195, 0.3453], ["O", 0.5818, 0.1986, 0.2351], ["O", 0.9438, 0.1095, 0.3354], ["O", 0.2621, 0.0692, 0.8775], ["O", 0.1752, 0.5023, 0.5441], ["Zr", 0.7435, 0.0535, 0.5975], ["Mg", 0.2825, 0.3464, 0.3023], ["O", 0.5258, 0.5963, 0.7395], ["Mg", 0.7014, 0.2198, 0.4103], ["O", 0.0537, 0.1798, 0.5087], ["O", 0.2857, 0.5334, 0.6746], ["O", 0.758, 0.7953, 0.3129], ["O", 0.2638, 0.1712, 0.335], ["O", 0.7551, 0.9287, 0.5311], ["O", 0.9843, 0.5175, 0.4772], ["O", 0.9876, 0.9507, 0.423], ["O", 0.0911, 0.3228, 0.7588], ["O", 0.2672, 0.6812, 0.2418], ["O", 0.1245, 0.6862, 0.7451], ["H", 0.564, 0.1063, 0.2249], ["H", 0.8595, 0.2919, 0.2015], ["H", 0.4905, 0.3989, 0.2264], ["H", 0.3169, 0.7405, 0.2104], ["H", 0.2088, 0.0676, 0.9099], ["H", 0.3125, 0.2395, 0.8321], ["H", 0.5465, 0.3128, 0.8814], ["H", 0.9887, 0.8603, 0.8801]]}, "definitions": "The barrier for holes is the channel's valence edge less the insulator's, and that for electrons is the insulator's conduction edge less the channel's. By our own rule, the glass's valence edge passes over one filled level for every 20 anions, which in oxides usually puts it 0.2 to 0.7 eV under the highest, and with nitrogen can put it further. Its conduction edge passes over up to as many empty levels that are spread over fewer than ten atoms.", "run_times": ["r²SCAN and HSE06 on the channel in our DFT code, 2 runs (3 to 12 atoms): 8 to 30 s each on 16 vCPUs (AMD EPYC, Intel Xeon).", "melt, quench and vibrations of the glass with PET-MAD, 6 runs (113 atoms): 1,947 to 2,046 s each on 4 vCPUs (AMD EPYC).", "r²SCAN relaxation of the glass in our DFT code, 6 runs (113 atoms): 136 to 338 s each on 16 vCPUs (AMD EPYC, Intel Xeon).", "levels of the glass in our DFT code, once with HSE06 and twice with dielectric-dependent PBE0, 6 runs (113 atoms): 216 to 600 s each on 16 vCPUs (AMD EPYC, Intel Xeon).", "melt and quench of the film with PET-MAD, 16 runs (137 atoms): 1,889 to 3,010 s each on 4 vCPUs (AMD EPYC).", "relaxation of the sheet on the film with PET-MAD and D3, 16 runs (173 atoms): 485 to 681 s each on 4 vCPUs (AMD EPYC).", "r²SCAN+rVV10 relaxation of the stack in our DFT code, 16 runs (173 atoms): 61 to 144 s each on 16 vCPUs (AMD EPYC, Intel Xeon)."]}